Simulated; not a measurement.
{"material": "amorphous SiO₂/largely crystalline HfO₂ with an oxide layer of 75% Al and 25% Y", "family": "dipole layers between amorphous silica and largely crystalline hafnia", "design": {"dopant": "Al", "codopant": "Y", "share": 25}, "added_cations_1e14_per_cm2": {"Al": 5.44, "Y": 1.81}, "method": "Learned potentials made this structure. NEP89 quenched the two films, and PET-MAD relaxed them, and then, with every mass set to 25 u, melted the middle of the stack at 5000 K, held it at 3200 K for 4.5 ps, cooled it to 1400 K in 9 ps and then to 100 K, and relaxed it. r²SCAN at 500 eV (PAW, Γ point, dipole correction) then relaxed it for up to 12 steps, towards 0.12 eV/Å. Atoms tagged 0 stayed where the potentials put them, and those tagged 2 moved as one body. The undoped stacks' and crystalline oxides' values were calculated beforehand in the DFT code, with the same PAW files. A threshold shift is the vacuum step of a blank, which is the same stack with a layer of HfO₂, less this stack's.", "check_against_measurements": "This method missed its check: for six elements, differences between mean shifts were 0.32 V off, where 0.25 was allowed and predicting no change gives 0.44. That supports a large change's direction, and not its size. The other quantities are unchecked. Measured with Al alone, in other stacks: +40 mV for each 10¹⁴/cm² (Suarez-Segovia et al., IEEE Electron Device Letters), and +0.12 V for 0.56 nm of its oxide (Zheng et al., IEEE Transactions on Electron Devices, 2022). Measured with Y alone, in other stacks: −0.14 V for 0.1 nm of its oxide, and −0.22 V for 0.7 nm (Zheng et al., IEEE Transactions on Electron Devices, 2022).", "limits": "There is no silicon channel, gate metal or fixed charge, and the layer was put at the interface by hand. The potentials have no explicit long-range electrostatics. PET-MAD's energies favour large dipoles more than r²SCAN's do, so it probably exaggerates differences between layers. The slab's free faces can set its gap. The melt's height is fixed by an assumed volume for each oxide, which the added thickness mostly repeats.", "note": "This is one small glass. Its step scatters from glass to glass by 0.6 to 1.2 V, depending on the layer, so only the mean of many is a prediction. A state's shares are as the DFT code divides it among the atoms, and another division would give other shares.", "zero_of_the_shifts": "The blank only adds HfO₂ to HfO₂, which should shift nothing, yet its vacuum step lies 0.26 ± 0.05 V from that of the stack with no layer, for an unknown cause. So the zero of these shifts is unsure by about that much, and those from the blank were mostly more negative than the measured ones. This layer's mean shift is negative from the blank and positive from the stack with no layer, so the calculation doesn't show which way it moves a threshold.", "threshold_shift_of_all_cells_V": {"mean": -0.074, "standard_error": 0.081, "cells": 128, "mean_from_the_stack_with_no_layer": 0.19}, "r2SCAN": {"vacuum_step_hafnia_less_silica_eV": -2.938, "slab_gap_eV": 3.468, "highest_filled_state_shares": {"O": 0.96, "Si": 0.03, "Hf": 0.0, "Y": 0.01, "Al": 0.0}, "lowest_empty_state_shares": {"O": 0.39, "Si": 0.0, "Hf": 0.61, "Y": 0.0, "Al": 0.0}, "threshold_shift_V": 1.32, "largest_force_left_eV_per_angstrom": 0.099, "dopants": {"Al": {"effective_coordination_number": 4.27, "oxygen_bond_angstrom": 1.803, "share_of_its_oxygens_on_Si": 0.26, "share_of_its_oxygens_on_Hf": 0.83}, "Y": {"effective_coordination_number": 4.67, "oxygen_bond_angstrom": 2.273, "share_of_its_oxygens_on_Si": 0.4, "share_of_its_oxygens_on_Hf": 0.7}}, "Si_O_Si_bridges": 39, "oxygens_on_one_Si": 18, "O_O_bonds": 0}, "structure_from_the_learned_potentials": {"cell_angstrom": [10.5, 10.5, 28.0], "elements": "O O O O Si O Si O O O O O Si O O Si Si Si O Si Si O O O Si O Si O O Si O O O Si O O O O O Si Si O O Si O O O O O Si Si O O O O O O Si Si O Si O O O Si Si O O Si O O Si O O Hf Hf O O O O O O O O O Hf Hf O Hf O Hf Hf Hf Hf O O Hf O Hf O O O O O O O O Hf Hf O Hf Hf Hf O O O Hf O O O O O O Hf O Hf O O O O O O Hf Hf O O O Hf O O O O Hf Hf Y O O O Y Al O O O Al Al Al O O Al O Al O O O", "tags": "10110000110111101011100100001110110111110001000101110100000011100101001011211212112221121211122221221211121222221122222121121111121221211112221211111111111111111111", "positions_angstrom": [[5.464, 8.7, 14.349], [8.443, 6.073, 7.56], [5.784, 5.317, 11.663], [5.689, 10.29, 12.125], [9.724, 2.888, 8.041], [2.887, 0.908, 7.746], [4.263, 3.494, 6.714], [10.034, 6.24, 5.55], [0.808, 9.184, 9.847], [2.111, 9.656, 12.06], [4.219, 4.968, 6.047], [9.92, 6.448, 10.114], [3.414, 1.844, 9.043], [5.613, 7.087, 9.719], [1.417, 7.198, 11.505], [7.697, 0.242, 5.571], [1.536, 9.618, 13.571], [8.454, 5.959, 5.927], [4.774, 2.183, 12.108], [4.177, 5.462, 11.802], [5.38, 4.739, 15.979], [3.634, 6.554, 7.908], [2.22, 6.694, 5.744], [3.921, 5.06, 16.717], [1.938, 1.7, 6.659], [7.77, 4.581, 5.336], [6.352, 8.117, 5.831], [4.83, 7.526, 5.686], [7.65, 5.378, 9.883], [5.518, 1.151, 11.142], [6.968, 1.823, 10.829], [3.028, 2.708, 5.958], [8.916, 8.712, 8.647], [9.012, 5.603, 9.033], [8.655, 2.882, 6.854], [9.109, 1.847, 9.198], [7.157, 10.23, 9.561], [7.441, 7.486, 11.61], [2.334, 2.34, 10.117], [8.179, 0.927, 10.2], [7.491, 9.409, 8.214], [9.236, 10.458, 5.127], [0.541, 7.594, 7.645], [1.933, 8.567, 10.833], [6.641, 9.567, 5.098], [3.904, 3.24, 8.306], [10.012, 4.357, 8.676], [9.01, 0.171, 11.348], [6.643, 8.289, 7.413], [4.027, 6.935, 9.427], [6.683, 6.363, 10.76], [3.262, 8.282, 9.957], [7.672, 0.173, 7.205], [3.951, 6.741, 12.758], [0.144, 10.117, 7.412], [0.609, 8.67, 5.244], [5.844, 3.1, 6.543], [0.024, 8.908, 8.493], [0.727, 7.261, 6.044], [7.322, 1.73, 5.019], [0.268, 6.036, 11.466], [0.114, 8.827, 13.647], [3.521, 5.686, 10.335], [1.306, 0.767, 5.487], [0.179, 10.134, 5.782], [5.701, 10.266, 13.787], [0.671, 2.4, 7.46], [10.039, 6.233, 12.941], [3.73, 6.478, 6.311], [7.495, 7.1, 5.285], [4.6, 0.998, 9.8], [7.357, 3.101, 5.925], [1.852, 2.242, 12.882], [9.931, 1.66, 19.332], [7.345, 7.217, 22.553], [2.963, 3.592, 19.12], [1.429, 3.522, 17.759], [8.493, 1.967, 22.981], [5.189, 3.668, 14.819], [8.819, 3.718, 21.168], [4.336, 10.175, 18.683], [9.788, 8.829, 19.353], [3.242, 5.463, 22.978], [0.845, 3.714, 20.975], [0.806, 8.966, 22.934], [8.703, 0.089, 18.957], [2.152, 9.298, 16.588], [8.494, 8.965, 22.981], [1.803, 4.885, 16.245], [6.094, 3.719, 20.968], [3.869, 2.582, 13.754], [10.324, 7.031, 14.71], [6.833, 7.893, 15.944], [7.345, 3.717, 22.554], [3.248, 8.97, 22.977], [6.052, 8.968, 22.922], [4.684, 8.969, 21.448], [10.295, 5.45, 16.164], [9.936, 8.968, 21.459], [3.248, 1.968, 22.977], [7.422, 5.18, 19.24], [3.564, 3.717, 21.16], [8.926, 3.094, 17.362], [0.61, 8.093, 16.695], [10.039, 5.752, 19.157], [3.569, 7.218, 21.168], [1.829, 0.584, 17.488], [4.684, 1.969, 21.447], [7.348, 0.216, 22.554], [0.804, 1.969, 22.936], [9.936, 1.968, 21.46], [2.098, 3.716, 22.558], [8.865, 4.994, 17.706], [7.124, 9.224, 19.216], [8.817, 7.22, 21.163], [6.048, 5.468, 22.925], [2.098, 7.217, 22.558], [6.095, 7.216, 20.966], [0.847, 7.22, 20.974], [4.538, 5.332, 19.318], [3.568, 0.22, 21.161], [2.234, 3.225, 15.173], [6.577, 9.715, 16.631], [2.103, 0.217, 22.559], [8.422, 7.783, 14.762], [0.734, 7.453, 18.737], [0.778, 4.535, 11.374], [7.108, 1.122, 18.203], [4.777, 2.821, 18.877], [0.8, 5.472, 22.926], [3.579, 7.849, 16.667], [8.49, 5.47, 22.977], [4.682, 5.467, 21.45], [3.86, 7.275, 14.593], [6.052, 1.97, 22.921], [2.086, 8.94, 18.805], [2.215, 6.07, 18.196], [0.185, 1.926, 17.426], [4.631, 0.8, 14.43], [8.821, 0.217, 21.168], [0.846, 0.216, 20.978], [6.096, 0.216, 20.968], [7.235, 7.234, 19.136], [9.932, 5.47, 21.453], [7.874, 1.243, 16.05], [2.63, 8.849, 14.529], [5.65, 6.247, 15.332], [5.654, 7.263, 17.984], [8.39, 9.088, 12.622], [1.047, 2.06, 14.416], [6.436, 4.326, 17.126], [8.13, 6.949, 17.306], [2.521, 1.84, 19.67], [5.976, 4.133, 18.963], [2.692, 0.168, 19.132], [1.991, 3.328, 11.484], [3.345, 4.218, 12.415], [1.444, 0.352, 14.62], [3.982, 6.547, 17.928], [7.28, 0.087, 14.143], [5.973, 10.246, 18.237], [1.961, 6.316, 14.842], [9.442, 0.236, 17.126], [10.134, 2.147, 15.406]]}, "structure_after_r2SCAN": {"cell_angstrom": [10.5, 10.5, 28.0], "elements": "O O O O Si O Si O O O O O Si O O Si Si Si O Si Si O O O Si O Si O O Si O O O Si O O O O O Si Si O O Si O O O O O Si Si O O O O O O Si Si O Si O O O Si Si O O Si O O Si O O Hf Hf O O O O O O O O O Hf Hf O Hf O Hf Hf Hf Hf O O Hf O Hf O O O O O O O O Hf Hf O Hf Hf Hf O O O Hf O O O O O O Hf O Hf O O O O O O Hf Hf O O O Hf O O O O Hf Hf Y O O O Y Al O O O Al Al Al O O Al O Al O O O", "tags": "10110000110111101011100100001110110111110001000101110100000011100101001011211212112221121211122221221211121222221122222121121111121221211112221211111111111111111111", "positions_angstrom": [[5.27, 8.659, 14.184], [8.443, 6.073, 7.56], [5.72, 5.201, 11.609], [5.567, 10.247, 11.999], [9.724, 2.888, 8.041], [2.887, 0.908, 7.746], [4.263, 3.494, 6.714], [10.034, 6.24, 5.55], [0.812, 9.2, 9.831], [2.084, 9.686, 11.992], [4.219, 4.968, 6.047], [9.876, 6.486, 10.063], [3.393, 1.851, 9.016], [5.592, 7.001, 9.698], [1.365, 7.212, 11.491], [7.697, 0.242, 5.571], [1.404, 9.653, 13.451], [8.454, 5.959, 5.927], [4.751, 2.169, 12.083], [4.116, 5.366, 11.728], [5.154, 4.732, 15.845], [3.634, 6.554, 7.908], [2.22, 6.694, 5.744], [3.68, 5.074, 16.556], [1.938, 1.7, 6.659], [7.77, 4.581, 5.336], [6.352, 8.117, 5.831], [4.83, 7.526, 5.686], [7.642, 5.295, 9.872], [5.486, 1.154, 11.085], [6.943, 1.825, 10.821], [3.028, 2.708, 5.958], [8.916, 8.724, 8.664], [8.99, 5.583, 9.016], [8.655, 2.882, 6.854], [9.098, 1.861, 9.196], [7.147, 10.224, 9.569], [7.367, 7.387, 11.587], [2.289, 2.322, 10.07], [8.164, 0.946, 10.184], [7.491, 9.409, 8.214], [9.236, 10.458, 5.127], [0.541, 7.594, 7.645], [1.922, 8.558, 10.802], [6.641, 9.567, 5.098], [3.904, 3.24, 8.306], [10.012, 4.357, 8.676], [8.992, 0.206, 11.34], [6.643, 8.289, 7.413], [4.007, 6.9, 9.418], [6.639, 6.257, 10.73], [3.268, 8.252, 9.972], [7.672, 0.173, 7.205], [3.868, 6.641, 12.681], [0.144, 10.117, 7.412], [0.609, 8.67, 5.244], [5.844, 3.1, 6.543], [0.024, 8.908, 8.493], [0.727, 7.261, 6.044], [7.322, 1.73, 5.019], [0.2, 6.064, 11.416], [-0.021, 8.879, 13.503], [3.458, 5.635, 10.279], [1.306, 0.767, 5.487], [0.179, 10.134, 5.782], [5.528, 10.217, 13.65], [0.671, 2.4, 7.46], [9.902, 6.268, 12.843], [3.73, 6.478, 6.311], [7.495, 7.1, 5.285], [4.586, 1.012, 9.748], [7.357, 3.101, 5.925], [1.7, 2.194, 12.759], [9.614, 1.75, 19.126], [7.058, 7.307, 22.338], [2.7, 3.668, 18.914], [1.133, 3.582, 17.591], [8.206, 2.058, 22.766], [4.986, 3.593, 14.75], [8.532, 3.809, 20.953], [4.036, 10.267, 18.399], [9.472, 8.879, 19.135], [2.956, 5.554, 22.763], [0.558, 3.805, 20.76], [0.519, 9.057, 22.718], [8.397, 0.165, 18.741], [1.989, 9.387, 16.415], [8.207, 9.056, 22.766], [1.559, 4.909, 16.077], [5.807, 3.81, 20.753], [3.704, 2.503, 13.65], [10.137, 7.1, 14.588], [6.619, 7.91, 15.736], [7.058, 3.807, 22.339], [2.962, 9.061, 22.762], [5.766, 9.059, 22.707], [4.398, 9.06, 21.233], [10.066, 5.519, 16.026], [9.65, 9.058, 21.244], [2.961, 2.058, 22.762], [7.164, 5.261, 19.089], [3.277, 3.807, 20.945], [8.671, 3.151, 17.111], [0.428, 8.18, 16.488], [9.755, 5.837, 18.976], [3.282, 7.308, 20.953], [1.566, 0.669, 17.306], [4.397, 2.059, 21.232], [7.061, 0.306, 22.339], [0.517, 2.059, 22.721], [9.649, 2.058, 21.245], [1.811, 3.806, 22.343], [8.593, 5.037, 17.522], [6.814, 9.308, 19.021], [8.53, 7.311, 20.948], [5.761, 5.558, 22.71], [1.811, 7.307, 22.344], [5.808, 7.306, 20.751], [0.56, 7.31, 20.759], [4.275, 5.377, 19.125], [3.281, 0.31, 20.946], [2.012, 3.237, 15.044], [6.334, 9.714, 16.434], [1.816, 0.307, 22.344], [8.243, 7.838, 14.605], [0.473, 7.531, 18.503], [0.694, 4.557, 11.347], [6.822, 1.181, 17.947], [4.522, 2.856, 18.772], [0.513, 5.562, 22.711], [3.357, 7.87, 16.525], [8.204, 5.56, 22.762], [4.395, 5.557, 21.235], [3.644, 7.248, 14.466], [5.765, 2.06, 22.706], [1.798, 9.029, 18.643], [1.968, 6.117, 18.031], [-0.081, 1.974, 17.239], [4.444, 0.72, 14.323], [8.534, 0.307, 20.953], [0.56, 0.306, 20.764], [5.809, 0.307, 20.753], [7.031, 7.319, 18.944], [9.645, 5.561, 21.238], [7.65, 1.308, 15.808], [2.468, 8.849, 14.401], [5.45, 6.22, 15.192], [5.426, 7.288, 17.826], [8.244, 9.078, 12.477], [0.864, 2.061, 14.277], [6.203, 4.358, 17.008], [7.898, 6.986, 17.118], [2.222, 1.93, 19.483], [5.728, 4.184, 18.812], [2.419, 0.268, 18.93], [1.873, 3.32, 11.394], [3.248, 4.142, 12.332], [1.325, 0.364, 14.543], [3.752, 6.587, 17.753], [7.099, 0.063, 14.004], [5.69, 10.299, 17.987], [1.756, 6.331, 14.686], [9.177, 0.286, 16.941], [9.912, 2.129, 15.202]]}, "run_times": ["melt and quench of 2 cells with the learned potential PET-MAD, 64 runs (164 atoms): 2,008 to 5,995 s each on 4 vCPUs (AMD EPYC, Intel Xeon).", "r²SCAN relaxation, 128 runs (164 atoms): 88 to 833 s each on 16 vCPUs (AMD EPYC, Intel Xeon).", "HSE06 single point, 4 runs (164 atoms): 411 to 614 s each on 16 vCPUs (AMD EPYC)."]}